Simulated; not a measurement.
{"property": "capture of carriers at a defect's level", "host": "wurtzite GaN", "formula": "GaN", "space_group": "P6_3mc", "defect": "an interstitial Rh", "symbol": "Rh_i", "level": "(+3/+2)", "series": ["Capture at the levels of Rh_i in wurtzite GaN", "Capture at the (+3/+2) level of Rh_i in wurtzite GaN, alone and with a neighbouring defect", "Capture at the (+3/+2) level of interstitials in wurtzite GaN", "Capture at the (+3/+2) level of interstitial Rh, in several hosts"], "method": "Every value is calculated by DFT, and not measured, in our plane-wave PAW DFT code. Each is under its method's name: the screened hybrid HSE06; DD-r²SCAN, which is r²SCAN with a share of 1/ε∞ = 0.184 of unscreened exact exchange; the middle-range hybrid HISS; or plain r²SCAN, whose gap is too narrow. The cell has 156 sites, on r²SCAN's lattice, with one mean-value k-point and smooth cutoffs centred on 480 eV (HSE06 and HISS) and 510 eV (DD-r²SCAN and r²SCAN). Each charge's start came from a search of many sites, shapes and spins in r²SCAN and HSE06. HSE06 relaxed those starts. To find two states that a downhill path joins, one charge's structure is then given the other charge and relaxed. Each method relaxed both states at those spins, and followed each along the line through the minima, with closed shells kept unpolarised. Lower electronic states were searched for at both minima's structures, and not at the other points. The points take a looser SCF tolerance than the default, which moved a test's energy by under 0.2 meV. Where the carrier leaves its orbital on the defect, the difference of the two curves is extended as a straight line. Levels have Kumagai and Oba's correction (Phys. Rev. B 89, 195205), and count from that method's own band edges. The ions beyond the cell are added, as a second vibration that a point charge displaces, to the relaxation energies, Huang–Rhys factors, light, barriers and cross-sections. Cross-sections follow Alkauskas, Yan and Van de Walle (Phys. Rev. B 90, 075202), on each method's anharmonic curves. All take HSE06's electron–phonon coupling with the bands within 26 meV of the edge, uncorrected for the cell's charge, and a point charge's Sommerfeld factor at HSE06's harmonic mean mass. That analysis is by our own code. There is no spin–orbit coupling, dispersion term, vibrational entropy or narrowing of the gap by vibrations.", "lab_check": {"result": "This kind missed most of the marks that were set before it was compared with measurements. Only its levels passed. The figures are HSE06's, mostly for Si, Ge and GaN, and no gate oxide or silicon nitride was checked.", "levels": "Passed in HSE06 and DD-r²SCAN, and missed in the other two. 55 of 57 were found, and missed by 0.13 eV on average (10% of the gap), and by up to 0.67. DD-r²SCAN's missed by 0.13, HISS's by 0.18 and r²SCAN's by 0.28. Differences within a host missed by 0.14 eV, which is 90% of their mean size, though those over 0.2 eV had the right sign in 93% of pairs. The only three in oxides (Ga₂O₃ and ZnO) were all about 0.4 eV too shallow (34 to 71% of their depth). HSE06's gaps of GaN and AlN are 8% too narrow, and the other hybrids' 5 to 16% too wide. Oxides' gaps may be further off.", "relaxation_energies": "Missed. 20 were too large by 0.17 eV on average (53% of the measured mean), as an offset and not a factor, and the other hybrids' were larger still. In GaN about 0.07 eV of that comes from how the measured ones are defined. Changes within a host were good to 28%, and those over 0.1 eV had the right sign in 96% of pairs. Ten phonon energies were 37% too low, largely as they leave out the ions beyond the cell.", "light": "Missed. All 16 energies were too low, by 0.45 eV on average (17%; DD-r²SCAN's missed by 12% and HISS's by 11%) and by up to 1.3 in ZnO, though changes over 0.2 eV within a host all had the right sign. Ten widths in GaN were within 11% on average, but their order was unreliable.", "cross_sections": "Missed badly. 30 of 44 got a value. The 16 that release under three times their relaxation energy were off by a median factor of 10, and by up to 10⁵. The other 14 were off by a median factor of about 6,000, and by up to 10¹⁰ or more, nearly all too low, as were all 7 at attractive centres.", "barriers": "Missed. The cross-sections' own had a value for only 11, which missed by 0.02 eV on average, or as much as their size. Of the 16 classical barriers on the curves, 8 were under 0.1 eV, and the rest were 0.12 to 2.3 eV. So a high barrier or a small cross-section here doesn't show that the real capture is slow."}, "known_error": "A random sample, of 69 levels of 25 defects, was repeated in HSE06 in a cell about twice as large, at one k-point. In gaps over 2 eV the levels moved by 0.3% of the gap on average, the relaxation energies by 1.5% of their mean and the barriers by 5% of theirs. In narrower gaps those were 1.3%, 7% and 27%, the last mostly in a few cases. Cross-sections typically moved under twofold, but at worst by over 10⁵ (in Ge). By the later, fuller set of those repeats, about one in nine distances between the minima, and one in seven Huang–Rhys factors, moved by 10% or more. Searching 26 crossings in all coordinates changed their barriers by about 20% of their mean, and lowered 5 by over 0.1 eV. In a small cell, VASP's HSE06 repeated 172 sums of the two relaxation energies to 0.3% of their mean in the wider gaps, and to 0.5% in the narrower. In one more it ended in another electronic state, and was 55% higher. A barrier that rests on an extended curve is rough. Searching 47 defects again, with three times the random moves, found a state that was over 0.1 eV lower at 5 of their 154 stable charges (3%), all in oxides.", "definitions": "Q is the mass-weighted distance along the straight line from the higher charge's minimum (x = 0) to the lower's (x = 1). A charge's relaxation energy is its energy at the other's structure above its own minimum. Its phonon energy is from the cell's curvature along Q about that minimum, and its Huang–Rhys factor counts the phonons in its relaxation. A barrier on the curves is the least classical energy at which the two states meet, with the carrier at its band's edge. Tunnelling or a crossing off the line can make a real activation energy far lower, and a repulsive centre's field adds to it. Marcus's is (released − λ)²/4λ, for the mean relaxation energy λ, where the two are within twofold. A capture is inverted if it releases more than the final charge's relaxation energy. Light's energies are vertical ones, between the level and that band's edge. They're given where they lie in the gap and both charges keep the carrier on the defect, and don't show that it glows. A width is at half height, for a Gaussian. It takes one vibration along the line for all those in the cell, and so is narrower than they would give wherever soft and stiff ones both take part. A cross-section is for direct capture by many phonons alone, into one final structure, and is the coefficient over √(3kT/m), with the density-of-states mass. It leaves out capture through excited or hydrogen-like states, other vibrations, Auger capture and light, so a real one can be far larger. The carrier is taken to be in its band, though many oxides trap holes by themselves. A host's atom between the sites, with an empty site beside it, has sometimes just swung aside by about 1 Å, with its bonds whole. A small v is a vacancy.", "band_gap_eV": {"HSE06": 3.21, "DD-r²SCAN": 3.69, "HISS": 4.06, "r²SCAN": 2.36}, "level_above_valence_band_eV": {"HSE06": 0.97, "DD-r²SCAN": 1.1, "HISS": 1.17, "r²SCAN": 0.53}, "distance_between_the_minima_u½Å": {"HSE06": 2.18, "DD-r²SCAN": 2.14, "HISS": 2.1, "r²SCAN": 2.18}, "longest_move_of_an_atom_Å": {"HSE06": 0.18, "DD-r²SCAN": 0.18, "HISS": 0.18, "r²SCAN": 0.17}, "part_of_each_relaxation_energy_from_ions_beyond_the_cell_eV": 0.14, "states": [{"charge": 3, "net_spin_μB": 0, "structure_in_HSE06": "One Rh lies between the sites, with 6 N at 2.13 to 2.20 Å and 6 Ga at 2.32 to 2.75 Å. Only an atom's twelve nearest neighbours are counted, and others may be as near as the last.", "relaxation_energy_eV": {"HSE06": 0.82, "DD-r²SCAN": 0.82, "HISS": 0.89, "r²SCAN": 0.73}, "phonon_energy_meV": {"HSE06": 36, "DD-r²SCAN": 37, "HISS": 39, "r²SCAN": 34}, "Huang_Rhys_factor": {"HSE06": 20.0, "DD-r²SCAN": 20.0, "HISS": 21.0, "r²SCAN": 19.0}}, {"charge": 2, "net_spin_μB": 1, "structure_in_HSE06": "One Rh lies between the sites, with 6 N at 2.15 to 2.41 Å and 6 Ga at 2.29 to 2.73 Å. Only an atom's twelve nearest neighbours are counted, and others may be as near as the last.", "relaxation_energy_eV": {"HSE06": 0.83, "DD-r²SCAN": 0.84, "HISS": 0.92, "r²SCAN": 0.73}, "phonon_energy_meV": {"HSE06": 35, "DD-r²SCAN": 36, "HISS": 39, "r²SCAN": 33}, "Huang_Rhys_factor": {"HSE06": 21.0, "DD-r²SCAN": 21.0, "HISS": 22.0, "r²SCAN": 20.0}}], "electron_capture": {"reaction": "Rh_i(+3) + e⁻ → Rh_i(+2)", "centre": "attractive", "energy_released_eV": {"HSE06": 2.24, "DD-r²SCAN": 2.59, "HISS": 2.89, "r²SCAN": 1.84}, "barrier_rests_on_an_extended_curve_in": "HSE06, DD-r²SCAN, HISS and r²SCAN", "Marcus's_barrier_eV": {"HSE06": 0.61, "DD-r²SCAN": 0.93, "HISS": 1.09, "r²SCAN": 0.42}, "emitted_light_eV": {"HSE06": 1.41, "DD-r²SCAN": 1.75, "HISS": 1.97, "r²SCAN": 1.1}, "its_width_at_0_K_eV": {"HSE06": 0.41, "DD-r²SCAN": 0.41, "HISS": 0.44, "r²SCAN": 0.38}, "absorbed_light_that_frees_the_carrier_eV": {"HSE06": 3.06, "DD-r²SCAN": 3.41, "HISS": 3.78}, "doubts_on_the_cross_section": "With the coupling at Rh_i(+3) instead, HSE06 gives 1.1e-21 cm². An attractive centre often captures much faster through its hydrogen-like states.", "direct_multiphonon_cross_section_at_300_K_cm²": {"HSE06": 1.2e-20, "DD-r²SCAN": 1.6e-23, "HISS": "under 1e-24", "r²SCAN": 1.4e-18}, "in_HSE06": {"coupling_eV_per_u½Å": 0.027, "coupling_taken_at": "Rh_i(+2)", "Sommerfeld_factor_at_300_K": 22.0, "coefficient_at_300_K_cm³_per_s": 3e-13, "cross_section_cm²": {"150 K": 3e-21, "450 K": 7e-20}, "its_activation_energy_near_300_K_eV": 0.09}}, "hole_capture": {"reaction": "Rh_i(+2) + h⁺ → Rh_i(+3)", "centre": "repulsive", "energy_released_eV": {"HSE06": 0.97, "DD-r²SCAN": 1.1, "HISS": 1.17, "r²SCAN": 0.53}, "barrier_on_the_curves_eV": {"HSE06": 0.01, "DD-r²SCAN": 0.03, "HISS": 0.03, "r²SCAN": 0.01}, "Marcus's_barrier_eV": {"HSE06": 0.01, "DD-r²SCAN": 0.02, "HISS": 0.02, "r²SCAN": 0.01}, "emitted_light_eV": {"HSE06": 0.15, "DD-r²SCAN": 0.28, "HISS": 0.28}, "absorbed_light_that_frees_the_carrier_eV": {"HSE06": 1.8, "DD-r²SCAN": 1.94, "HISS": 2.09, "r²SCAN": 1.26}, "doubts_on_the_cross_section": "A point charge overstates the repulsion of so heavy or weakly screened a carrier.", "direct_multiphonon_cross_section_at_300_K_cm²": {"HSE06": 1.9e-20, "DD-r²SCAN": 1.2e-20, "HISS": 1.1e-20, "r²SCAN": 1.2e-20}, "its_range_among_the_hybrids_in_decades": 0.2, "in_HSE06": {"coupling_eV_per_u½Å": 0.0046, "coupling_taken_at": "Rh_i(+3)", "Sommerfeld_factor_at_300_K": 7.2e-05, "coefficient_at_300_K_cm³_per_s": 1.9e-13, "cross_section_cm²": {"150 K": 1.1e-21, "450 K": 6.9e-20}, "its_activation_energy_near_300_K_eV": 0.09}}, "agreement_between_methods": {"the_level_lies": {"in the gap's lower half": "HSE06, DD-r²SCAN, HISS and r²SCAN"}, "the_lower_barrier_on_the_curves_is": {"the hole's": "HSE06, DD-r²SCAN, HISS and r²SCAN"}, "the_electron's_capture_is": {"inverted": "HSE06, DD-r²SCAN, HISS and r²SCAN"}, "the_hole's_capture_is": {"inverted": "HSE06, DD-r²SCAN and HISS", "not inverted": "r²SCAN"}, "range_of_λ_among_the_hybrids_as_percent_of_its_mean": 9}, "atoms_in_HSE06": {"orbital_that_takes_the_carrier": "By Löwdin's projections at x = 0.5 and one k-point, which can make like atoms differ, it has 48% on Rh1 (mostly d), 13% on N6 (mostly p) and 12% on N2 (mostly p), and 2% on the half of the atoms that is furthest from the defect.", "bonds_and_near_distances_that_change_most_Å_from_+3_to_+2": ["N6–Rh1 2.197 → 2.413", "N2–Rh1 2.137 → 2.280", "N2–Ga6 2.073 → 1.943", "Ga5–N6 2.037 → 1.965", "Ga4–N6 2.015 → 1.950", "Ga7–N3 2.072 → 2.010"], "columns": "atom | place at x = 0, in Å from the defect's middle | move to x = 1, in Å | moments at x = 0 and 1, in μB | Bader charges likewise", "nearest_atoms": ["Rh1 | 0.00 0.00 0.00 | -0.01 -0.01 0.04 | 0.00 0.64 | 0.78 0.54", "N1 | 0.00 1.77 1.19 | 0.01 0.02 0.03 | 0.00 0.00 | -1.58 -1.61", "N4 | 0.00 -1.78 -1.28 | 0.00 -0.01 -0.01 | 0.00 0.01 | -1.56 -1.58", "Ga1 | 0.00 2.16 -0.84 | 0.07 -0.06 -0.03 | 0.00 0.00 | 1.66 1.65", "Ga2 | 1.87 -1.08 -0.84 | -0.01 0.10 -0.03 | 0.00 0.00 | 1.66 1.65", "Ga3 | -1.87 -1.08 -0.84 | 0.00 0.00 0.08 | 0.00 0.00 | 1.66 1.64", "Ga4 | 3.21 1.85 -0.67 | 0.04 0.02 -0.03 | 0.00 0.01 | 1.70 1.70", "Ga5 | 1.59 0.92 -3.32 | 0.04 0.02 -0.04 | 0.00 0.01 | 1.69 1.69", "Ga6 | -3.23 -1.86 1.88 | -0.03 -0.02 0.04 | 0.00 0.03 | 1.70 1.70", "Ga7 | 3.23 -1.86 1.88 | -0.02 0.01 -0.01 | 0.00 0.00 | 1.70 1.70"]}, "curves_in_HSE06": {"columns": "x | Q in u½Å | the cell's energy in eV above its own minimum, of Rh_i(+3) | of Rh_i(+2). Brackets mark a point that the curve leaves out, as one charge's electrons are changing their state there or before it, and a dash one that wasn't obtained.", "points": ["-1.68 | -3.66 | 2.635 | –", "-1.28 | -2.79 | 1.427 | –", "-0.87 | -1.89 | 0.621 | –", "-0.44 | -0.96 | 0.153 | (1.100)", "0.00 | 0.00 | 0.000 | 0.689", "0.25 | 0.54 | 0.045 | 0.392", "0.50 | 1.09 | 0.176 | 0.174", "0.75 | 1.63 | 0.388 | 0.044", "1.00 | 2.18 | 0.675 | 0.000", "1.45 | 3.15 | 1.369 | 0.141", "1.92 | 4.19 | 2.333 | 0.602", "2.41 | 5.23 | (3.477) | 1.404", "2.91 | 6.32 | (4.726) | 2.605"]}, "host_crystal": {"primitive_cell_Å": ["3.1839 0.0000 0.0000", "-1.5920 2.7574 0.0000", "0.0000 0.0000 5.1846"], "supercell_matrix": [[3, -1, 1], [-2, -3, 2], [1, -2, -2]], "nearest_image_Å": 12.6, "means_over_directions_in_r²SCAN": {"optical_permittivity": 5.43, "static_permittivity": 9.95, "mean_longitudinal_optical_phonon_meV": 91}, "masses_of_one_band_and_valley_in_HSE06": {"electron": {"density_of_states": 0.2, "harmonic_mean": 0.2}, "hole": {"density_of_states": 1.4, "harmonic_mean": 0.51}}}, "run_times": ["HSE06 relaxation and search for lower electronic states in our DFT code, 3 runs (157 atoms): 20 to 34 s each on one H100.", "HSE06 in our DFT code: both charges' relaxations, the points of both curves, and the searches for lower electronic states (157 atoms): 196 s on one H100.", "HSE06 relaxation of the perfect supercell, and band edges in the primitive cell, in our DFT code (156 atoms): 19 s on one H200.", "HSE06 electron–phonon couplings with the band edges in our DFT code (157 atoms): 126 s on one H100.", "DD-r²SCAN in our DFT code: both charges' relaxations, the points of both curves, and the searches for lower electronic states (157 atoms): 214 s on one H100.", "DD-r²SCAN relaxation of the perfect supercell, and band edges in the primitive cell, in our DFT code (156 atoms): 17 s on one H200.", "HISS in our DFT code: both charges' relaxations, the points of both curves, and the searches for lower electronic states (157 atoms): 258 s on one H100.", "HISS relaxation of the perfect supercell, and band edges in the primitive cell, in our DFT code (156 atoms): 28 s on one H200.", "r²SCAN in our DFT code: both charges' relaxations, the points of both curves, and the searches for lower electronic states (157 atoms): 840 s on 32 vCPUs (AMD EPYC 9755).", "r²SCAN relaxation of the perfect supercell, and band edges in the primitive cell, in our DFT code (156 atoms): 12 s on one H200."]}